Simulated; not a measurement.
{"material": "TiCu on β-Ga₂O₃(001)", "family": "contacts to zinc oxide and gallium oxide", "design": {"semiconductor": "beta-Ga2O3", "face": "(001)", "contact": "TiCu"}, "name": "TiCu on β-Ga₂O₃(001)", "semiconductor": "beta-Ga2O3", "semiconductor_face": "(001)", "contact": "TiCu", "contact_structure": "relaxed from COD 1524654", "contact_space_group": "P4/nmm", "spin": "none, so any magnetic order is left out", "terminating_element": null, "segregated_element": null, "method": "Periodic cells of alternating semiconductor and contact, each with two interfaces and its own orientation of the contact, which takes the strain. The learned potential PET-MAD chose each cell's endings and arrangement. The DFT code then relaxed all but the semiconductor's middle in r²SCAN (PAW, 480 eV). A barrier joins r²SCAN's Fermi level to the bulk's HSE06 band edges through the electrostatic potential in that middle. It and the interface energy are means of the cell's two interfaces. The interface energy is against the bulk semiconductor and the strained contact, whose strain energy is the learned potential's, at the chemical potentials given, which are in the middle of any range that is left free, and against the pure element for any added atoms. That with no reservoir has each cell at the potentials that favour it least, of those that the two crystals allow. A relaxation has settled once its forces are under 0.12 eV/Å and the next step promises under 0.03 eV, or once they are under 0.35 eV/Å and two steps have gained under 0.03 eV.", "check_against_measurements": {"summary": "This method failed its comparison with measurements on such contacts. Against published electron barriers of 28 contacts on ZnO and β-Ga₂O₃, it was 0.57 eV off (root mean square), and 0.28 eV too low on average. The difference between two contacts was 0.75 eV off, which is worse than the 0.25 eV of predicting none, as it makes barriers vary with the metal far more than measured ones do. Compounds and interface energies are unchecked. That comparison came before the search was made to favour stoichiometric faces, and a rerun of most of its cases was still worse than predicting none. The calculated gaps of ZnO and β-Ga₂O₃ are only 2.50 and 4.19 eV, against a measured 3.35 (as quoted in Allen's thesis, University of Canterbury, 2008) and 4.88 (as quoted by Mock et al., Physical Review B 96, 245205, 2017), so hole barriers are probably too low. So these values are this method's, and aren't known to be a real contact's.", "properties": {}}, "notes": ["every interface is clean and at 0 K; the search lets the outer 3 to 4 Å of each crystal mix, which for a reactive metal can take up most or all of the contact, as that may be only 11 Å thick", "the search is short and can miss the lowest arrangement, and the barriers have no image lowering or band bending", "the k-mesh is shifted to leave out the zone's centre, so states at a band's very edge aren't sampled; a negative barrier means that the Fermi level lies in the band, and its size is rough", "in choosing the cells, any more or less O than a stoichiometric face has was priced at whichever end of the semiconductor's range of chemical potentials favours it least"], "caution": "Some of these results are doubtful; see the notes after them.", "electron_barrier_eV": -0.19, "hole_barrier_eV": 4.38, "hse06_band_gap_eV": 4.19, "interface_energy_J_per_m2": -4.38, "interface_energy_with_no_reservoir_J_per_m2": -1.88, "values_are": "means over the cells", "cells_without_a_result": 0, "barrier_standard_error_eV": 0.27, "barrier_standard_error_is": "from the 0.27 eV by which such a contact's cells usually scatter", "chemical_potentials_against_the_elements_eV": {"Ga": -2.61, "O": -1.74, "Ti": -0.15, "Cu": -0.15}, "cells": [{"contact_face": "(001)", "contact_strains_percent": [-1.2, -2.0], "area_angstrom2": 74.5, "formula": "Cu32Ga64O108Ti48", "electron_barrier_eV": -0.19, "hole_barrier_eV": 4.38, "interface_energy_J_per_m2": -4.38, "rough_electron_barriers_at_the_semiconductors_upper_and_lower_faces_from_the_field_in_its_middle_eV": [-0.1, -0.29], "k_mesh": [4, 2, 1], "largest_force_eV_per_angstrom": 0.102, "relaxation_settled": true, "thickest_mixed_layer_angstrom": 0.6, "contact_atoms": 80, "contact_atoms_over_3.6_angstrom_from_the_semiconductors": 42, "structure_from_the_learned_potential": {"lattice_angstrom": [[-6.077, 0.0, 0.0], [0.0, -12.256, 0.0], [-1.427, -5.727, 39.06]], "species": ["Cu", "Cu", "Cu", "Cu", "Cu", "Cu", "Cu", "Cu", "Ti", "Ti", "Ti", "Ti", "Ti", "Ti", "Ti", "Ti", "O", "O", "Ti", "Ti", "Ti", "Ti", "O", "O", "O", "O", "Ti", "Ti", "Ti", "Ti", "O", "O", "O", "O", "O", "O", "O", "O", "Ga", "Ga", "Ga", "Ga", "Ga", "Ga", "Ga", "Ga", "O", "O", "O", "O", "O", "O", "O", "O", "Ga", "Ga", "Ga", "Ga", "O", "O", "O", "O", "Ga", "Ga", "Ga", "Ga", "O", "O", "O", "O", "O", "O", "O", "O", "Ga", "Ga", "Ga", "Ga", "O", "O", "O", "O", "Ga", "Ga", "Ga", "Ga", "O", "O", "O", "O", "O", "O", "O", "O", "Ga", "Ga", "Ga", "Ga", "O", "O", "O", "O", "Ga", "Ga", "Ga", "Ga", "O", "O", "O", "O", "O", "O", "O", "O", "Ga", "Ga", "Ga", "Ga", "O", "O", "O", "O", "Ga", "Ga", "Ga", "Ga", "O", "O", "O", "O", "O", "O", "O", "O", "Ga", "Ga", "Ga", "Ga", "O", "O", "O", "O", "Ga", "Ga", "Ga", "Ga", "O", "O", "O", "O", "O", "O", "O", "O", "Ga", "Ga", "Ga", "Ga", "O", "O", "O", "O", "Ga", "Ga", "Ga", "Ga", "O", "O", "O", "O", "O", "O", "O", "O", "Ga", "Ga", "Ga", "Ga", "Ga", "Ga", "O", "O", "Ga", "Ga", "O", "O", "O", "O", "Ti", "Ti", "Ti", "Ti", "O", "O", "O", "O", "Ti", "Ti", "O", "O", "Ti", "Ti", "O", "O", "Ti", "Ti", "Ti", "Ti", "Ti", "Ti", "Ti", "Ti", "Cu", "Cu", "Cu", "Cu", "Cu", "Cu", "Cu", "Cu", "Cu", "Cu", "Cu", "Cu", "Cu", "Cu", "Cu", "Cu", "Ti", "Ti", "Ti", "Ti", "Ti", "Ti", "Ti", "Ti", "Ti", "Ti", "Ti", "Ti", "Ti", "Ti", "Ti", "Ti", "Cu", "Cu", "Cu", "Cu", "Cu", "Cu", "Cu", "Cu"], "cartesian_positions_angstrom": [[-0.01, -3.705, -15.902], [-3.049, -3.706, -15.902], [-3.048, -6.796, -15.928], [-0.01, -6.797, -15.928], [-3.048, -10.068, -15.921], [-0.01, -10.067, -15.921], [-0.009, -0.956, -15.871], [-3.047, -0.955, -15.871], [-1.531, -8.403, -14.639], [-4.57, -8.403, -14.639], [-1.529, -11.633, -14.491], [-4.567, -11.633, -14.491], [-4.568, -5.258, -14.426], [-1.53, -5.258, -14.426], [-4.568, -2.379, -14.13], [-1.53, -2.379, -14.13], [-3.05, -2.407, -12.851], [-0.011, -2.407, -12.851], [-0.009, -6.921, -12.85], [-3.047, -6.921, -12.85], [-0.009, -9.864, -12.765], [-3.047, -9.864, -12.765], [-1.529, -11.222, -12.458], [-4.568, -11.222, -12.458], [-4.57, -8.37, -12.37], [-1.531, -8.37, -12.37], [-3.048, -0.454, -12.242], [-0.01, -0.454, -12.242], [-3.048, -4.296, -12.238], [-0.01, -4.296, -12.238], [-1.53, -1.16, -11.197], [-4.568, -1.16, -11.197], [-0.01, -6.185, -10.907], [-3.048, -6.185, -10.907], [-1.529, -3.997, -10.636], [-4.568, -3.997, -10.636], [-3.051, -9.515, -10.506], [-0.012, -9.515, -10.506], [-4.57, -8.536, -10.383], [-1.532, -8.536, -10.383], [-1.539, -2.352, -9.857], [-4.577, -2.352, -9.857], [-4.566, -5.667, -9.655], [-1.527, -5.667, -9.655], [-0.012, -11.645, -9.601], [-3.05, -11.645, -9.601], [-0.019, -1.833, -8.871], [-3.057, -1.833, -8.871], [-4.565, -7.491, -8.875], [-1.528, -7.491, -8.875], [-0.005, -5.414, -8.287], [-3.043, -5.415, -8.288], [-1.52, -11.734, -8.071], [-4.558, -11.734, -8.071], [-0.002, -7.393, -7.467], [-3.041, -7.393, -7.466], [-4.548, -1.245, -7.28], [-1.51, -1.245, -7.28], [-3.04, -9.344, -7.316], [-0.002, -9.344, -7.316], [-4.563, -3.18, -7.201], [-1.525, -3.18, -7.201], [-3.044, -4.181, -6.848], [-0.006, -4.181, -6.847], [-1.522, -10.299, -6.834], [-4.56, -10.299, -6.834], [-4.559, -7.058, -6.315], [-3.031, -0.903, -6.246], [-1.52, -7.058, -6.315], [0.007, -0.903, -6.247], [-4.558, -10.748, -5.075], [-3.04, -4.636, -5.084], [-1.52, -10.748, -5.075], [-0.002, -4.636, -5.084], [-4.557, -7.505, -4.484], [-3.038, -1.377, -4.484], [-1.519, -7.505, -4.484], [0.0, -1.377, -4.484], [-4.557, -2.371, -4.196], [-3.038, -8.498, -4.196], [-1.519, -2.371, -4.196], [0.0, -8.498, -4.196], [-4.557, -4.28, -3.866], [-3.038, -10.408, -3.866], [-1.519, -4.28, -3.866], [0.0, -10.408, -3.866], [-4.557, -6.171, -3.178], [-3.038, -0.043, -3.178], [-1.519, -6.171, -3.178], [0.0, -0.043, -3.178], [-4.557, -10.242, -2.462], [-3.038, -4.115, -2.462], [-1.519, -10.242, -2.462], [0.0, -4.115, -2.462], [-4.557, -12.133, -1.775], [-3.038, -6.005, -1.775], [-1.519, -12.133, -1.775], [0.0, -6.005, -1.775], [-4.557, -1.787, -1.445], [-3.038, -7.915, -1.445], [-1.519, -1.787, -1.445], [0.0, -7.915, -1.445], [-4.557, -8.908, -1.156], [-3.038, -2.78, -1.156], [-1.519, -8.908, -1.156], [0.0, -2.78, -1.156], [-4.557, -5.652, -0.616], [-3.038, -11.78, -0.616], [-1.519, -5.652, -0.616], [0.0, -11.78, -0.616], [-4.557, -9.376, 0.616], [-3.038, -3.248, 0.616], [-1.519, -9.376, 0.616], [0.0, -3.248, 0.616], [-4.557, -6.119, 1.156], [-3.038, -12.247, 1.156], [-1.519, -6.119, 1.156], [0.0, -12.247, 1.156], [-4.557, -0.985, 1.445], [-3.038, -7.113, 1.445], [-1.519, -0.985, 1.445], [0.0, -7.113, 1.445], [-4.557, -2.894, 1.775], [-3.038, -9.022, 1.775], [-1.519, -2.894, 1.775], [0.0, -9.022, 1.775], [-4.557, -4.785, 2.462], [-3.038, -10.913, 2.462], [-1.519, -4.785, 2.462], [0.0, -10.913, 2.462], [-4.557, -8.857, 3.178], [-3.038, -2.729, 3.178], [-1.519, -8.857, 3.178], [0.0, -2.729, 3.178], [-4.557, -10.747, 3.866], [-3.038, -4.619, 3.866], [-1.519, -10.747, 3.866], [0.0, -4.619, 3.866], [-4.557, -0.401, 4.196], [-3.038, -6.529, 4.196], [-1.519, -0.401, 4.196], [0.0, -6.529, 4.196], [-4.557, -7.522, 4.484], [-3.038, -1.394, 4.484], [-1.519, -7.522, 4.484], [0.0, -1.394, 4.484], [-4.556, -4.278, 5.072], [-3.047, -10.348, 5.042], [-1.518, -4.278, 5.072], [-0.009, -10.348, 5.042], [-4.553, -7.968, 6.294], [-3.021, -1.886, 6.263], [-1.514, -7.968, 6.295], [0.017, -1.886, 6.263], [-0.043, -10.824, 6.795], [-3.082, -10.823, 6.795], [-4.56, -4.714, 6.834], [-1.522, -4.714, 6.834], [-4.604, -11.79, 7.107], [-1.566, -11.79, 7.107], [-3.04, -5.675, 7.273], [-0.002, -5.675, 7.273], [-4.55, -1.429, 7.336], [-1.512, -1.429, 7.336], [-3.03, -7.621, 7.433], [-6.067, -7.622, 7.434], [-4.573, -3.368, 8.185], [-1.534, -3.367, 8.185], [-6.068, -9.58, 8.208], [-3.028, -9.579, 8.208], [-0.226, -1.11, 8.764], [-3.264, -1.11, 8.764], [-1.492, -7.482, 8.822], [-4.529, -7.482, 8.823], [-3.013, -3.108, 9.512], [-6.051, -3.109, 9.512], [-4.513, -9.385, 9.561], [-1.474, -9.384, 9.562], [-4.496, -6.313, 10.215], [-1.457, -6.313, 10.215], [-6.016, -5.304, 10.354], [-2.978, -5.304, 10.354], [-1.346, -0.772, 10.337], [-4.384, -0.772, 10.336], [-1.444, -11.139, 10.618], [-4.482, -11.139, 10.618], [-2.98, -8.864, 10.705], [-6.017, -8.864, 10.705], [-2.964, -10.63, 12.045], [-6.002, -10.63, 12.045], [-2.921, -2.212, 12.1], [-5.959, -2.212, 12.1], [-4.484, -6.606, 12.201], [-1.446, -6.606, 12.201], [-1.424, -3.676, 12.299], [-4.462, -3.676, 12.299], [-2.955, -5.035, 12.612], [-5.993, -5.035, 12.612], [-4.487, -9.393, 12.636], [-1.449, -9.393, 12.636], [-2.966, -8.052, 12.704], [-6.004, -8.052, 12.704], [-5.988, -0.292, 12.723], [-2.95, -0.292, 12.723], [-4.468, -0.356, 14.032], [-1.43, -0.356, 14.032], [-4.472, -3.313, 14.359], [-1.434, -3.313, 14.359], [-4.478, -6.474, 14.53], [-1.44, -6.474, 14.53], [-4.478, -9.746, 14.568], [-1.44, -9.746, 14.568], [-5.991, -1.773, 15.781], [-2.952, -1.773, 15.781], [-5.992, -4.849, 15.835], [-2.954, -4.849, 15.835], [-5.995, -8.084, 15.868], [-2.956, -8.084, 15.868], [-2.954, -11.332, 15.888], [-5.993, -11.332, 15.888], [-4.475, -6.459, 17.126], [-4.473, -3.312, 17.116], [-4.474, -0.466, 17.227], [-4.474, -9.679, 17.162], [-1.436, -6.458, 17.126], [-1.435, -3.312, 17.116], [-1.435, -0.466, 17.228], [-1.436, -9.679, 17.162], [-2.955, -8.053, 18.551], [-2.955, -4.934, 18.587], [-2.954, -1.929, 18.716], [-2.955, -11.146, 18.656], [-5.994, -8.053, 18.551], [-5.993, -4.934, 18.587], [-5.993, -1.929, 18.716], [-5.993, -11.146, 18.656], [-4.475, -6.519, 20.301], [-4.474, -3.494, 20.433], [-4.474, -0.362, 20.438], [-4.474, -9.557, 20.322], [-1.436, -6.519, 20.301], [-1.436, -3.494, 20.433], [-1.436, -0.362, 20.438], [-1.436, -9.556, 20.322], [-2.955, -8.032, 21.79], [-2.954, -5.115, 21.877], [-2.954, -1.919, 21.855], [-2.955, -10.983, 21.86], [-5.993, -8.033, 21.79], [-5.993, -5.115, 21.877], [-5.992, -1.919, 21.855], [-5.994, -10.983, 21.86]]}, "structure_relaxed_in_r2scan": {"lattice_angstrom": [[-6.077, 0.0, 0.0], [0.0, -12.256, 0.0], [-1.444, -5.719, 38.873]], "species": ["Cu", "Cu", "Cu", "Cu", "Cu", "Cu", "Cu", "Cu", "Ti", "Ti", "Ti", "Ti", "Ti", "Ti", "Ti", "Ti", "O", "O", "Ti", "Ti", "Ti", "Ti", "O", "O", "O", "O", "Ti", "Ti", "Ti", "Ti", "O", "O", "O", "O", "O", "O", "O", "O", "Ga", "Ga", "Ga", "Ga", "Ga", "Ga", "Ga", "Ga", "O", "O", "O", "O", "O", "O", "O", "O", "Ga", "Ga", "Ga", "Ga", "O", "O", "O", "O", "Ga", "Ga", "Ga", "Ga", "O", "O", "O", "O", "O", "O", "O", "O", "Ga", "Ga", "Ga", "Ga", "O", "O", "O", "O", "Ga", "Ga", "Ga", "Ga", "O", "O", "O", "O", "O", "O", "O", "O", "Ga", "Ga", "Ga", "Ga", "O", "O", "O", "O", "Ga", "Ga", "Ga", "Ga", "O", "O", "O", "O", "O", "O", "O", "O", "Ga", "Ga", "Ga", "Ga", "O", "O", "O", "O", "Ga", "Ga", "Ga", "Ga", "O", "O", "O", "O", "O", "O", "O", "O", "Ga", "Ga", "Ga", "Ga", "O", "O", "O", "O", "Ga", "Ga", "Ga", "Ga", "O", "O", "O", "O", "O", "O", "O", "O", "Ga", "Ga", "Ga", "Ga", "O", "O", "O", "O", "Ga", "Ga", "Ga", "Ga", "O", "O", "O", "O", "O", "O", "O", "O", "Ga", "Ga", "Ga", "Ga", "Ga", "Ga", "O", "O", "Ga", "Ga", "O", "O", "O", "O", "Ti", "Ti", "Ti", "Ti", "O", "O", "O", "O", "Ti", "Ti", "O", "O", "Ti", "Ti", "O", "O", "Ti", "Ti", "Ti", "Ti", "Ti", "Ti", "Ti", "Ti", "Cu", "Cu", "Cu", "Cu", "Cu", "Cu", "Cu", "Cu", "Cu", "Cu", "Cu", "Cu", "Cu", "Cu", "Cu", "Cu", "Ti", "Ti", "Ti", "Ti", "Ti", "Ti", "Ti", "Ti", "Ti", "Ti", "Ti", "Ti", "Ti", "Ti", "Ti", "Ti", "Cu", "Cu", "Cu", "Cu", "Cu", "Cu", "Cu", "Cu"], "cartesian_positions_angstrom": [[-0.02, -3.786, -15.87], [-3.058, -3.786, -15.87], [-3.058, -6.845, -15.898], [-0.02, -6.845, -15.898], [-3.058, -10.021, -15.886], [-0.02, -10.021, -15.886], [-0.02, -0.876, -15.825], [-3.058, -0.876, -15.825], [-1.539, -8.419, -14.571], [-4.577, -8.419, -14.571], [-1.539, -11.56, -14.466], [-4.578, -11.56, -14.466], [-4.577, -5.315, -14.436], [-1.539, -5.315, -14.436], [-4.578, -2.399, -14.174], [-1.54, -2.399, -14.174], [-3.059, -2.401, -12.916], [-0.021, -2.401, -12.916], [-0.019, -6.933, -12.81], [-3.058, -6.933, -12.81], [-0.02, -9.889, -12.739], [-3.058, -9.889, -12.74], [-1.54, -11.241, -12.419], [-4.578, -11.241, -12.419], [-4.577, -8.385, -12.278], [-1.539, -8.385, -12.278], [-3.059, -0.482, -12.291], [-0.021, -0.482, -12.291], [-3.058, -4.271, -12.295], [-0.02, -4.271, -12.295], [-1.541, -1.206, -11.22], [-4.579, -1.206, -11.219], [-0.017, -6.262, -10.84], [-3.056, -6.262, -10.84], [-1.54, -4.029, -10.645], [-4.578, -4.029, -10.645], [-3.058, -9.562, -10.403], [-0.02, -9.562, -10.403], [-4.577, -8.559, -10.341], [-1.539, -8.559, -10.341], [-1.551, -2.378, -9.874], [-4.59, -2.378, -9.874], [-4.573, -5.694, -9.674], [-1.535, -5.694, -9.674], [-0.019, -11.651, -9.651], [-3.057, -11.651, -9.651], [-0.033, -1.847, -8.863], [-3.071, -1.847, -8.863], [-4.572, -7.516, -8.828], [-1.529, -7.516, -8.828], [-0.011, -5.424, -8.261], [-3.049, -5.42, -8.26], [-1.522, -11.724, -8.078], [-4.56, -11.724, -8.078], [-0.007, -7.372, -7.459], [-3.046, -7.371, -7.462], [-4.539, -1.243, -7.296], [-1.501, -1.243, -7.296], [-3.044, -9.329, -7.254], [-0.005, -9.33, -7.254], [-4.566, -3.178, -7.134], [-1.526, -3.178, -7.134], [-3.046, -4.186, -6.842], [-0.008, -4.187, -6.843], [-1.525, -10.305, -6.839], [-4.563, -10.305, -6.839], [-4.562, -7.046, -6.288], [-3.024, -0.899, -6.237], [-1.526, -7.046, -6.288], [0.014, -0.899, -6.238], [-4.558, -10.734, -5.05], [-3.04, -4.623, -5.05], [-1.52, -10.734, -5.05], [-0.002, -4.623, -5.051], [-4.557, -7.505, -4.484], [-3.038, -1.377, -4.484], [-1.519, -7.505, -4.484], [0.0, -1.377, -4.484], [-4.557, -2.371, -4.196], [-3.038, -8.498, -4.196], [-1.519, -2.371, -4.196], [0.0, -8.498, -4.196], [-4.557, -4.28, -3.866], [-3.038, -10.408, -3.866], [-1.519, -4.28, -3.866], [0.0, -10.408, -3.866], [-4.557, -6.171, -3.178], [-3.038, -0.043, -3.178], [-1.519, -6.171, -3.178], [0.0, -0.043, -3.178], [-4.557, -10.242, -2.462], [-3.038, -4.115, -2.462], [-1.519, -10.242, -2.462], [0.0, -4.115, -2.462], [-4.557, -12.133, -1.775], [-3.038, -6.005, -1.775], [-1.519, -12.133, -1.775], [0.0, -6.005, -1.775], [-4.557, -1.787, -1.445], [-3.038, -7.915, -1.445], [-1.519, -1.787, -1.445], [0.0, -7.915, -1.445], [-4.557, -8.908, -1.156], [-3.038, -2.78, -1.156], [-1.519, -8.908, -1.156], [0.0, -2.78, -1.156], [-4.557, -5.652, -0.616], [-3.038, -11.78, -0.616], [-1.519, -5.652, -0.616], [0.0, -11.78, -0.616], [-4.557, -9.376, 0.616], [-3.038, -3.248, 0.616], [-1.519, -9.376, 0.616], [0.0, -3.248, 0.616], [-4.557, -6.119, 1.156], [-3.038, -12.247, 1.156], [-1.519, -6.119, 1.156], [0.0, -12.247, 1.156], [-4.557, -0.985, 1.445], [-3.038, -7.113, 1.445], [-1.519, -0.985, 1.445], [0.0, -7.113, 1.445], [-4.557, -2.894, 1.775], [-3.038, -9.022, 1.775], [-1.519, -2.894, 1.775], [0.0, -9.022, 1.775], [-4.557, -4.785, 2.462], [-3.038, -10.913, 2.462], [-1.519, -4.785, 2.462], [0.0, -10.913, 2.462], [-4.557, -8.857, 3.178], [-3.038, -2.729, 3.178], [-1.519, -8.857, 3.178], [0.0, -2.729, 3.178], [-4.557, -10.747, 3.866], [-3.038, -4.619, 3.866], [-1.519, -10.747, 3.866], [0.0, -4.619, 3.866], [-4.557, -0.401, 4.196], [-3.038, -6.529, 4.196], [-1.519, -0.401, 4.196], [0.0, -6.529, 4.196], [-4.557, -7.522, 4.484], [-3.038, -1.394, 4.484], [-1.519, -7.522, 4.484], [0.0, -1.394, 4.484], [-4.555, -4.289, 5.046], [-3.038, -10.38, 5.021], [-1.517, -4.288, 5.046], [-0.0, -10.381, 5.021], [-4.548, -7.985, 6.264], [-3.029, -1.878, 6.251], [-1.509, -7.984, 6.265], [0.008, -1.879, 6.25], [0.001, -10.849, 6.797], [-3.038, -10.848, 6.798], [-4.546, -4.703, 6.835], [-1.508, -4.702, 6.834], [-4.556, -11.818, 7.059], [-1.518, -11.818, 7.06], [-3.026, -5.684, 7.208], [0.011, -5.684, 7.208], [-4.552, -1.452, 7.379], [-1.513, -1.451, 7.38], [-3.024, -7.641, 7.425], [-6.061, -7.642, 7.427], [-4.542, -3.354, 8.157], [-1.505, -3.354, 8.157], [-6.062, -9.593, 8.168], [-3.022, -9.59, 8.169], [-0.014, -1.072, 8.769], [-3.054, -1.073, 8.767], [-1.493, -7.486, 8.763], [-4.528, -7.486, 8.765], [-3.006, -3.195, 9.574], [-6.044, -3.195, 9.574], [-4.516, -9.395, 9.563], [-1.477, -9.394, 9.564], [-4.513, -6.385, 10.22], [-1.475, -6.386, 10.22], [-6.033, -5.372, 10.296], [-2.994, -5.372, 10.296], [-1.43, -0.77, 10.254], [-4.468, -0.77, 10.253], [-1.472, -11.132, 10.566], [-4.51, -11.132, 10.566], [-2.993, -8.824, 10.645], [-6.029, -8.824, 10.646], [-2.99, -10.657, 12.046], [-6.028, -10.657, 12.046], [-2.985, -2.224, 12.113], [-6.023, -2.224, 12.113], [-4.51, -6.602, 12.169], [-1.472, -6.602, 12.169], [-1.466, -3.693, 12.253], [-4.504, -3.693, 12.253], [-2.989, -5.044, 12.604], [-6.027, -5.044, 12.604], [-4.51, -9.377, 12.536], [-1.472, -9.377, 12.536], [-2.991, -8.043, 12.725], [-6.029, -8.043, 12.725], [-6.026, -0.308, 12.643], [-2.987, -0.308, 12.643], [-4.505, -0.35, 13.974], [-1.467, -0.35, 13.974], [-4.504, -3.352, 14.303], [-1.466, -3.352, 14.303], [-4.507, -6.469, 14.45], [-1.469, -6.469, 14.45], [-4.507, -9.692, 14.487], [-1.468, -9.692, 14.487], [-6.023, -1.801, 15.688], [-2.985, -1.801, 15.688], [-6.023, -4.871, 15.766], [-2.985, -4.871, 15.766], [-6.024, -8.073, 15.798], [-2.986, -8.073, 15.798], [-2.985, -11.266, 15.775], [-6.024, -11.266, 15.775], [-4.503, -6.48, 17.05], [-4.503, -3.364, 17.027], [-4.503, -0.414, 17.065], [-4.503, -9.622, 17.083], [-1.465, -6.48, 17.05], [-1.465, -3.364, 17.027], [-1.465, -0.414, 17.065], [-1.465, -9.622, 17.083], [-2.983, -8.035, 18.508], [-2.983, -4.951, 18.499], [-2.984, -1.906, 18.531], [-2.983, -11.114, 18.533], [-6.021, -8.035, 18.508], [-6.022, -4.951, 18.499], [-6.022, -1.906, 18.531], [-6.022, -11.114, 18.533], [-4.502, -6.504, 20.247], [-4.502, -3.455, 20.263], [-4.502, -0.367, 20.268], [-4.502, -9.551, 20.253], [-1.464, -6.504, 20.247], [-1.464, -3.455, 20.263], [-1.464, -0.367, 20.268], [-1.464, -9.551, 20.253], [-2.983, -8.031, 21.738], [-2.983, -5.02, 21.733], [-2.983, -1.904, 21.705], [-2.983, -11.059, 21.707], [-6.021, -8.031, 21.738], [-6.021, -5.02, 21.733], [-6.021, -1.904, 21.705], [-6.021, -11.059, 21.707]]}}], "notes_on_the_results": {"notes": ["in cell 1 one or more of the contact's atoms have at least four O neighbours, as in their oxide, which the mixed layer's thickness can miss; the barrier is that of this reacted interface", "in cell 1 the two interfaces together hold much more O than the semiconductor's formula gives, as the search could add and remove atoms; a real contact with less O to draw on could have another barrier", "at electron barriers under 0.31 eV the Fermi level is inside r²SCAN's own conduction band, whose electrons may hold the barrier up", "a negative interface energy may mean that the two crystals gain by reacting, or may come from where a free chemical potential was put in its range. The barrier is that of the arrangements found, and another search could give a different one", "the search could add or remove atoms at the chemical potentials given, as if from a reservoir, and the interface energy includes what that gained; had the two crystals been their only source, with pure elements left over, the same cells would give −1.88 J/m², or less if those elements reacted in turn", "the valence edge is the highest level on the k-mesh, without spin–orbit coupling, so the gap and the hole barrier may be a little over this method's converged values"]}, "run_times": ["structure search with the learned potential PET-MAD, 5 runs (238 to 252 atoms): 1,049 to 1,451 s each on 16 vCPUs (AMD EPYC).", "r²SCAN relaxation (252 atoms): 943 s on 16 vCPUs (Intel Xeon).", "r²SCAN single point (252 atoms): 2,058 s on 16 vCPUs (Intel Xeon)."]}